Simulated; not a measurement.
{"formula": "YbZn13", "space_group": "Fm-3c", "property": "Bader charges", "method": {"name": "r²SCAN, with Bader's analysis of the density", "program": "our DFT code", "known_error": "In our tests on over 100 crystals, our DFT code's and VASP's mean charges of an element differed by 0.01 e in the median, and by about 0.3 e at most, in perchlorates, where our DFT code's match a calculation with all the electrons."}, "notes": ["A Bader charge is not an oxidation state: in a salt it's usually smaller, and in an alloy it also counts how the atoms share the space.", "Our own script averages the atoms' charges, and gives any maximum of the density on a bond between two like atoms of a non-metal or metalloid to those atoms.", "Electrons between the atoms, as in an electride, count as an atom's unless the density has a maximum there.", "The values leave out spin–orbit coupling.", "The remaining notes are on the crystal's structure and ground state.", "r²SCAN binds trivalent Yb too weakly, by about 0.6 eV for each Yb atom beyond its usual error, and divalent YbCl₂ by 0.4, in our tests against measurement. It also puts Yb's filled 4f levels too high, which narrows the gap of a compound of divalent Yb or closes it."], "structure": {"cell": {"a": 11.991}, "sites": [["Yb", "8a", 0.25, 0.25, 0.25], ["Zn", "8b", 0, 0, 0], ["Zn", "96i", 0, 0.1205, 0.1797]], "relaxed_in": "r²SCAN", "starting_structure": "a calculated one from the Materials Project"}, "values": {"mean_charges_e": {"Yb": 1.44, "Zn": -0.11}, "mean_basin_volumes_Å3": {"Yb": 18.6, "Zn": 15.1}}, "ground_state": {"method": "r²SCAN", "program": "our DFT code", "energy_above_hull_meV_per_atom": 0, "magnetic_order": "none"}, "run_times": {"this_property": ["Our DFT code, r²SCAN single point with Bader charges (28 atoms, 6×6×6 k-mesh): 32 s on 16 vCPUs (AMD EPYC)."]}}